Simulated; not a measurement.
{"formula": "OsAl", "space_group": "Pm-3m", "property": "surface energy and work function", "of": {"face": "(1 1 1)", "termination": "half a plane of Os, with Al at 0.87 Å beneath it as cut"}, "method": {"name": "r²SCAN on a slab", "program": "dft", "known_error": "In our r²SCAN tests, work functions were 0.2 eV too low on average and up to 0.7 (37 faces of 16 crystals), and five elements' mean surface energies within 21% of measurement; compounds' are untested."}, "notes": ["The surface stress is rough: in our test on one face of a metal, it went from 0.8 to 1.9 N/m with the mesh and the thickness.", "The cut leaves half of one plane on each side, and a face that ends in a whole plane can have very different values.", "The cut breaks 38.6 Os–Al (2.60 Å), 19.3 Al–Al (3.00 Å) and 19.3 Os–Os (3.00 Å) bonds per nm², for the two new faces together.", "The slab is bare and stoichiometric. A learned potential (PET-OMat) chose its cut and starting positions, from which r²SCAN relaxed it. A reconstruction may have been missed, and no other thickness was tried.", "The values leave out spin–orbit coupling."], "structure": {"cell": {"a": 2.997}, "sites": [["Os", "1a", 0, 0, 0], ["Al", "1b", 0.5, 0.5, 0.5]], "relaxed_in": "r²SCAN", "starting_structure": "a calculated one from the Materials Project", "slab": {"atoms": 36, "thickness_A": 15.6, "surface_cell": {"a": 4.24, "b": 7.34, "gamma": 90.0}}}, "values": {"surface_energy_J_per_m2": 2.69, "work_function_eV": 4.91, "tensile_surface_stress_averaged_over_directions_N_per_m": 1.6, "outer_atoms_move_out_from_slab_middle_A": {"Os": -0.54}}, "ground_state": {"method": "r²SCAN", "program": "dft", "energy_above_hull_meV_per_atom": 30, "magnetic_order": "none"}, "run_times": {"this_property": ["The learned potential PET-OMat, first guess at the structure, which DFT may not use (2 atoms): 7 s on 4 vCPUs (Intel Xeon).", "The learned potential PET-OMat, screening and relaxations of candidate slabs, 3 runs (at most 112 atoms): from 27 s (1 face) to 47 s (7 faces) on 16 vCPUs, summing to 1.7 min.", "r²SCAN relaxation in a fixed cell (14 atoms, 117 k-points, cell with vacuum, 5 steps): 13 s on 16 vCPUs (AMD EPYC).", "r²SCAN single point, 4 runs: from 8 s (4 atoms, 3,718 k-points) to 78 s (14 atoms, 247 k-points, cell with vacuum) on 4 vCPUs, summing to 2.7 min.", "r²SCAN relaxation in a fixed cell, 3 runs (cell with vacuum): from 17 s (20 atoms, 91 k-points, 6 steps) to 24 s (20 atoms, 81 k-points, 5 steps) on 16 vCPUs (AMD EPYC), summing to 62 s.", "r²SCAN single point, 3 runs (cell with vacuum): from 19 s (20 atoms, 190 k-points) to 39 s (36 atoms, 104 k-points) on 16 vCPUs (AMD EPYC), summing to 79 s.", "r²SCAN single point (4 atoms, 4,180 k-points): 16 s on 4 vCPUs (AMD EPYC).", "Together these used 81 vCPU-minutes.", "These runs were for 4 cuts of its faces together."]}}